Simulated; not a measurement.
{"material": "amorphous Hf₀.₇Al₀.₃O₁.₈₅ on GaN", "family": "amorphous insulators on GaN and silicon carbide", "design": {"channel": "GaN", "host": "Hf", "guest": "Al", "share": 0.3, "nitrogen": 0}, "what": "one cell of amorphous Hf₀.₇Al₀.₃O₁.₈₅", "formula": "Al12Hf28O74", "method": "Quenched from the melt with the learned potential PET-MAD, which also gave the vibrations, and relaxed with its cell in r²SCAN (our DFT code). The gap with vibrations is from one snapshot, so its difference from the gap at rest is noisy. A gap is at Γ. It passes over one filled level for every 20 anions, and up to as many empty ones that are spread over fewer than ten atoms. The optical permittivity is from r²SCAN in VASP.", "check_against_measurements": {"summary": "Barriers for holes were compared with 18 photoemission values from three groups, mostly of simple oxides on GaN. A change of insulator within one group's values was 0.63 eV off, against 1.03 eV for predicting no change, but among the metal oxides alone it was hardly better than predicting no change. Barriers for electrons failed the same check (1.6 eV off, no better than no change), and oxynitrides, the interface's own dipole and the other properties are unchecked.", "properties": {"barrier for holes": {"bar": "missed, with an error in a change of 0.63 eV, where 0.5 was allowed and predicting no change gives 1.03", "least_change_taken_as_resolved": "0.65 eV"}}, "failed": {"barrier for electrons": "an error in a change of 1.63 eV, against a bar of 0.50 and 1.60 for predicting no change"}}, "caveats": ["The hybrid's gaps of these glasses can miss those of real films by about 2 eV either way. Silica's is 9.9 eV against a measured 8.9 (Afanas'ev and Stesmans, 2000), and MgO's barriers on GaN are 2.3 eV for holes and 0.1 for electrons, against a measured 1.2 and 2.8 (Supardan and colleagues, 2019)."], "caution": "Some of these results are doubtful; see the notes after them.", "quench_ps": 13.8, "partly_crystallised": false, "density_g_cm3": 7.377, "optical_permittivity_zz": 3.629, "gap_ev": {"r2scan": 4.554, "hse06": 5.619, "dielectric_dependent_pbe0": 6.608, "dielectric_dependent_pbe0_with_vibrations": 6.356}, "cations": {"Al": {"anions_around": 4.667, "median_bond_angstrom": 1.821}, "Hf": {"anions_around": 6.143, "median_bond_angstrom": 2.101}}, "largest_force_left_ev_angstrom": 0.032, "structure_from_learned_potential": {"lattice_angstrom": [[11.328, 0.0, 0.0], [0.0, 11.328, 0.0], [0.0, 0.0, 11.328]], "sites_fractional": [["O", 0.1511, 0.259, 0.7849], ["Al", 0.4042, 0.114, 0.6431], ["O", 0.3275, 0.2748, 0.9456], ["O", 0.6177, 0.0397, 0.1487], ["Hf", 0.0448, 0.8204, 0.8235], ["O", 0.5589, 0.3338, 0.0868], ["Hf", 0.0308, 0.3477, 0.6697], ["O", 0.6948, 0.3704, 0.832], ["Hf", 0.3728, 0.5567, 0.1942], ["O", 0.3424, 0.9736, 0.3331], ["O", 0.4767, 0.4258, 0.3043], ["Hf", 0.5244, 0.5224, 0.4559], ["O", 0.6553, 0.206, 0.6343], ["Hf", 0.7813, 0.103, 0.6978], ["O", 0.5679, 0.5206, 0.631], ["O", 0.0372, 0.3069, 0.2768], ["Hf", 0.7026, 0.8027, 0.3435], ["Hf", 0.6445, 0.3685, 0.2585], ["O", 0.7848, 0.6274, 0.632], ["Hf", 0.9177, 0.5933, 0.7501], ["O", 0.8863, 0.783, 0.7549], ["O", 0.3047, 0.9642, 0.0784], ["O", 0.9208, 0.0966, 0.3276], ["O", 0.4753, 0.7168, 0.9051], ["O", 0.4674, 0.8172, 0.1121], ["Hf", 0.849, 0.7206, 0.0574], ["O", 0.7027, 0.7432, 0.1635], ["O", 0.7378, 0.4888, 0.173], ["Hf", 0.1229, 0.5866, 0.0281], ["O", 0.462, 0.9643, 0.6432], ["O", 0.2622, 0.0613, 0.6708], ["Hf", 0.5735, 0.347, 0.6919], ["O", 0.6473, 0.8406, 0.953], ["O", 0.8262, 0.3781, 0.0137], ["O", 0.9371, 0.5017, 0.3424], ["O", 0.6, 0.2041, 0.3282], ["O", 0.1741, 0.7887, 0.3352], ["Al", 0.5861, 0.7178, 0.046], ["Hf", 0.7438, 0.8054, 0.6459], ["O", 0.0566, 0.0187, 0.0454], ["O", 0.4599, 0.4555, 0.8173], ["Hf", 0.0337, 0.6587, 0.3038], ["Hf", 0.9129, 0.4121, 0.1817], ["O", 0.1269, 0.0144, 0.4772], ["Al", 0.18, 0.3314, 0.2141], ["Al", 0.9436, 0.0698, 0.9473], ["Hf", 0.0698, 0.1677, 0.3841], ["O", 0.5796, 0.7545, 0.6959], ["O", 0.9685, 0.658, 0.9246], ["O", 0.4685, 0.3542, 0.515], ["O", 0.4104, 0.1637, 0.19], ["Al", 0.8566, 0.3132, 0.8715], ["O", 0.546, 0.9062, 0.3505], ["O", 0.7999, 0.2814, 0.2438], ["Hf", 0.6999, 0.0029, 0.9946], ["Al", 0.4086, 0.2787, 0.0814], ["O", 0.3896, 0.6285, 0.3698], ["O", 0.9064, 0.0254, 0.609], ["O", 0.1565, 0.624, 0.4803], ["Al", 0.2729, 0.7143, 0.433], ["Al", 0.2974, 0.9037, 0.6697], ["O", 0.7283, 0.8822, 0.4983], ["Hf", 0.8178, 0.5563, 0.4664], ["Hf", 0.3046, 0.367, 0.7905], ["O", 0.1242, 0.0228, 0.2556], ["O", 0.141, 0.8739, 0.6819], ["O", 0.6868, 0.4358, 0.4221], ["O", 0.9784, 0.7933, 0.1926], ["O", 0.1544, 0.7722, 0.9578], ["O", 0.427, 0.1115, 0.4882], ["O", 0.9555, 0.4327, 0.8208], ["O", 0.8717, 0.8933, 0.0082], ["Hf", 0.4214, 0.2459, 0.3749], ["Al", 0.1872, 0.0557, 0.115], ["O", 0.8894, 0.2463, 0.7257], ["O", 0.0573, 0.216, 0.5533], ["O", 0.1954, 0.4369, 0.6573], ["O", 0.9767, 0.2236, 0.9446], ["O", 0.8368, 0.089, 0.1022], ["Hf", 0.0764, 0.0481, 0.6507], ["O", 0.7154, 0.6233, 0.9644], ["Al", 0.1973, 0.9361, 0.366], ["Al", 0.4409, 0.949, 0.4632], ["O", 0.6465, 0.6508, 0.4268], ["Hf", 0.6675, 0.4566, 0.0011], ["O", 0.0167, 0.001, 0.8212], ["Hf", 0.9513, 0.9664, 0.1865], ["O", 0.3267, 0.8418, 0.5169], ["O", 0.6932, 0.9503, 0.7391], ["O", 0.9461, 0.4851, 0.5919], ["O", 0.1845, 0.2081, 0.1098], ["Hf", 0.4735, 0.6224, 0.75], ["O", 0.7922, 0.9356, 0.2685], ["O", 0.1742, 0.5759, 0.218], ["Hf", 0.455, 0.9791, 0.1937], ["O", 0.1944, 0.4676, 0.9072], ["O", 0.0794, 0.6534, 0.7236], ["O", 0.4248, 0.2462, 0.7195], ["O", 0.3284, 0.639, 0.6621], ["Hf", 0.5342, 0.8953, 0.8133], ["O", 0.3158, 0.3927, 0.1529], ["O", 0.3472, 0.8725, 0.8181], ["Al", 0.1827, 0.5891, 0.6275], ["O", 0.0778, 0.4105, 0.0901], ["O", 0.9586, 0.5912, 0.1361], ["Hf", 0.7467, 0.1118, 0.2618], ["O", 0.2982, 0.6396, 0.0524], ["O", 0.523, 0.5764, 0.1009], ["O", 0.2425, 0.2585, 0.3479], ["Hf", 0.1329, 0.2971, 0.9626], ["O", 0.5487, 0.0413, 0.908], ["O", 0.798, 0.1061, 0.8805], ["Hf", 0.3285, 0.8039, 0.9868], ["O", 0.8726, 0.71, 0.3934]]}, "structure_after_r2scan": {"lattice_angstrom": [[11.209, 0.176, -0.363], [0.176, 11.547, -0.189], [-0.363, -0.189, 11.332]], "sites_fractional": [["O", 0.145, 0.2612, 0.7826], ["Al", 0.4061, 0.1196, 0.6388], ["O", 0.33, 0.2715, 0.9462], ["O", 0.6169, 0.0324, 0.1503], ["Hf", 0.0585, 0.8322, 0.7973], ["O", 0.5585, 0.3339, 0.0891], ["Hf", 0.0215, 0.3443, 0.6695], ["O", 0.6883, 0.3744, 0.8346], ["Hf", 0.3687, 0.554, 0.2002], ["O", 0.3439, 0.9695, 0.3274], ["O", 0.4797, 0.4275, 0.3078], ["Hf", 0.5339, 0.5286, 0.4592], ["O", 0.6387, 0.1982, 0.6443], ["Hf", 0.7764, 0.099, 0.698], ["O", 0.5662, 0.5273, 0.637], ["O", 0.0407, 0.3004, 0.2699], ["Hf", 0.7126, 0.8049, 0.3471], ["Hf", 0.6482, 0.3681, 0.2621], ["O", 0.7886, 0.6225, 0.6377], ["Hf", 0.9286, 0.5976, 0.7566], ["O", 0.8901, 0.7843, 0.7611], ["O", 0.3056, 0.9658, 0.0705], ["O", 0.9298, 0.0978, 0.3247], ["O", 0.4595, 0.6922, 0.9109], ["O", 0.4656, 0.8137, 0.117], ["Hf", 0.8463, 0.7125, 0.0649], ["O", 0.7029, 0.7401, 0.1688], ["O", 0.734, 0.485, 0.1791], ["Hf", 0.1152, 0.5744, 0.0385], ["O", 0.4661, 0.9724, 0.6375], ["O", 0.2669, 0.067, 0.6716], ["Hf", 0.5637, 0.3507, 0.6884], ["O", 0.6224, 0.845, 0.9565], ["O", 0.8256, 0.3844, 0.0143], ["O", 0.9409, 0.4981, 0.3466], ["O", 0.6093, 0.2093, 0.3354], ["O", 0.1755, 0.7815, 0.3472], ["Al", 0.579, 0.7133, 0.0492], ["Hf", 0.7358, 0.7947, 0.6533], ["O", 0.044, 0.0155, 0.0401], ["O", 0.4486, 0.4632, 0.805], ["Hf", 0.0378, 0.6551, 0.3107], ["Hf", 0.9122, 0.4074, 0.1855], ["O", 0.1356, 0.0172, 0.4707], ["Al", 0.1831, 0.3249, 0.2133], ["Al", 0.9574, 0.0823, 0.9274], ["Hf", 0.0812, 0.1666, 0.3776], ["O", 0.5709, 0.7548, 0.7033], ["O", 0.9697, 0.6475, 0.9354], ["O", 0.4801, 0.3595, 0.515], ["O", 0.4168, 0.165, 0.1943], ["Al", 0.8515, 0.3269, 0.868], ["O", 0.5546, 0.9122, 0.3551], ["O", 0.802, 0.2794, 0.2442], ["Hf", 0.7035, 0.0013, 0.9981], ["Al", 0.4114, 0.275, 0.0863], ["O", 0.3891, 0.6262, 0.3774], ["O", 0.9032, 0.0403, 0.5998], ["O", 0.1458, 0.6186, 0.4721], ["Al", 0.276, 0.7068, 0.4563], ["Al", 0.301, 0.9123, 0.6606], ["O", 0.7376, 0.8727, 0.511], ["Hf", 0.8268, 0.5592, 0.4664], ["Hf", 0.3022, 0.3668, 0.7962], ["O", 0.1269, 0.0128, 0.2487], ["O", 0.1435, 0.8812, 0.6589], ["O", 0.6966, 0.4402, 0.4276], ["O", 0.9804, 0.7875, 0.1949], ["O", 0.1546, 0.7971, 0.9393], ["O", 0.4273, 0.1155, 0.4846], ["O", 0.9505, 0.4352, 0.8182], ["O", 0.8514, 0.8817, 0.0273], ["Hf", 0.4318, 0.2474, 0.3758], ["Al", 0.1818, 0.0491, 0.1106], ["O", 0.878, 0.2497, 0.7238], ["O", 0.0545, 0.219, 0.5457], ["O", 0.1906, 0.4364, 0.6628], ["O", 0.9762, 0.2315, 0.9396], ["O", 0.8276, 0.0879, 0.1109], ["Hf", 0.0771, 0.0564, 0.6367], ["O", 0.7025, 0.6216, 0.9722], ["Al", 0.2035, 0.9273, 0.3649], ["Al", 0.4449, 0.9531, 0.4608], ["O", 0.6511, 0.655, 0.4287], ["Hf", 0.6583, 0.4582, 0.0067], ["O", 0.0303, 0.0108, 0.8081], ["Hf", 0.9477, 0.9595, 0.1822], ["O", 0.3316, 0.8498, 0.5122], ["O", 0.6968, 0.9457, 0.7397], ["O", 0.9608, 0.493, 0.5937], ["O", 0.1848, 0.2, 0.1058], ["Hf", 0.4618, 0.6301, 0.7431], ["O", 0.7995, 0.936, 0.2815], ["O", 0.1766, 0.5671, 0.2239], ["Hf", 0.4569, 0.9763, 0.194], ["O", 0.191, 0.4633, 0.9159], ["O", 0.0878, 0.6586, 0.7226], ["O", 0.4162, 0.2542, 0.712], ["O", 0.3203, 0.6434, 0.6253], ["Hf", 0.5346, 0.9106, 0.8081], ["O", 0.3139, 0.388, 0.153], ["O", 0.3541, 0.8651, 0.8055], ["Al", 0.1712, 0.5798, 0.618], ["O", 0.0768, 0.4057, 0.0921], ["O", 0.9544, 0.5832, 0.1446], ["Hf", 0.7507, 0.1113, 0.2671], ["O", 0.2806, 0.6504, 0.064], ["O", 0.5159, 0.5754, 0.1077], ["O", 0.2494, 0.2577, 0.347], ["Hf", 0.1375, 0.2975, 0.9627], ["O", 0.557, 0.0563, 0.8969], ["O", 0.8054, 0.0911, 0.8794], ["Hf", 0.3279, 0.7983, 0.9834], ["O", 0.8777, 0.7076, 0.3947]]}, "notes_on_the_results": {"known_limit": "Against 12 measured cases on GaN and SiC, ten of this method's conduction edges were within about 0.8 eV, as often high as low. MgO's was about 3 eV too low, and that of an oxide of Al and Ti 1.5 eV too high. So a change in the barrier for electrons between insulators was no better than predicting none. "}, "run_times": ["r²SCAN and HSE06 on the channel's crystal in our DFT code (4 atoms): 11 s on 16 vCPUs (Intel Xeon).", "melt, quench and vibrations of the glass with PET-MAD, 6 runs (114 atoms): 2,317 to 2,909 s each on 4 vCPUs (AMD EPYC).", "r²SCAN relaxation of the glass in our DFT code, 6 runs (114 atoms): 196 to 564 s each on 16 vCPUs (AMD EPYC, Intel Xeon).", "levels of the glass in our DFT code, once with HSE06 and twice with dielectric-dependent PBE0, 6 runs (114 atoms): 466 to 752 s each on 16 vCPUs (AMD EPYC).", "melt and quench of the insulator on the channel with PET-MAD, 10 runs (291 atoms): 1,087 to 5,585 s each on 16 vCPUs (AMD EPYC, Intel Xeon).", "r²SCAN relaxation of the stack in our DFT code, 10 runs (381 atoms): 429 to 1,017 s each on 16 vCPUs (AMD EPYC, Intel Xeon)."]}